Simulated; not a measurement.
{"film": "IrAl", "face": "IrAl(110)", "precursor": "IrCp(CO)2", "co_reactants": ["Al(C2H5)3"], "abbreviations": {"CpH": "cyclopentadiene, C5H6", "Cp": "cyclopentadienyl, C5H5"}, "about": "A calculated cycle of thermal atomic layer deposition (ALD), in growth on one face of the film itself, so it says nothing of nucleation on another material. Its values are calculated, and use a measurement only where they say so. The precursor and the process may never have been tried, and volatility wasn't calculated. * marks an adsorbed species, (g) a gas and (s) a solid. Formulas show which atoms are joined, and no multiple bonds.", "caveat": "In rev-vdW-DF2's tests of this slab with Cl, CO and an adatom, a finer k-mesh than the energies' moved an energy of adsorption by up to 0.04 eV (2.2%), a wider cell (where the site was the same) by 0.02 eV (1.0%), and more held layers by 0.08 eV (4.1%), where the percentages are of those energies' mean size.", "series": ["Thermal ALD on IrAl(110) with Al(C2H5)3, in which the metal's precursor changes", "Thermal ALD on IrAl(110) from IrCp(CO)2, in which the co-reactant changes", "Thermal ALD from IrCp(CO)2 and Al(C2H5)3, in which the film or its face changes"], "conditions": "IrCp(CO)2 at 10 Pa for 2 s, then Al(C2H5)3 at 100 Pa for 10 s, each followed by 5 s in vacuum. Single Al(C2H5)3 units are in equilibrium with larger molecules, which are taken to land as such units with no barrier.", "method": {"slab": "The slab was cut from the crystal at rev-vdW-DF2's lattice (a = 3.006 Å), and is 6.5 Å thick, with its lowest 50% of atoms held and Al and Ir outermost. In rev-vdW-DF2 it had the lowest surface energy, by only 1 to 3%, of 8 endings of 5 low-index faces that aren't polar, each in its smallest cell, at chemical potentials midway between those of the film's equilibria with its two neighbouring solids.", "dft": "Plane-wave PAW DFT in our DFT code. Each adsorbed fragment and each step was calculated alone on a slab about 11 to 14 Å wide. Learned potentials proposed poses and paths, and rev-vdW-DF2 gave the structures and the adsorbates' harmonic vibrations. r²SCAN+rVV10, optB88-vdW and RPBE are single points on those. optB88-vdW is close kin to rev-vdW-DF2, so their agreement shows little. RPBE has no dispersion, and can leave a molecule unbound on those structures, which acts as a false barrier to its landing, so its kinetics means little for bulky precursors.", "network": "The steps were listed by rule: the loss of each ligand, the scissions of small fragments, chosen transfers of H and of ligands, and the ways to volatile products. A step outside that list may be faster. A metal complex or silane that any of our cycles doses is taken only in the pose in which it lands, even where a step makes it on the face. Some have a form that is lower by 0.2 to about 2 eV, so such a step can be far too slow. A larger ligand breaks down only by the one or two routes that a rough search with the learned potential PET-MAD found easiest, and takes H in one order. That choice matters: for one Ru precursor, adding other cycles' carbon fragments cut the growth 7 to 600 times, and the precursor's own deposition thousands of times. The co-reactant by itself runs on all this cycle's steps, which depend on the precursor's ligands, so its own deposit, and whether growth counts as self-limited, can differ greatly between cycles on one face.", "rates": "Harmonic transition-state theory, on the adsorbates' own modes less a saddle's lowest, with those under 50 cm⁻¹ raised to that, and ideal gases with their full entropy. There's no tunnelling, and equivalent paths count once. Diffusion and a molecule's landing in its adsorbed state are assumed to have no barrier. An atom joins or leaves a solid, with no barrier, as a bare adatom. On a flat face a lone one usually lies well above the solid, so the last ligand may leave more easily at a real step or island. A metal atom can also do so with one of the face's O, as at a kink, and in a further run with one halogen. Either can give etching, which may or may not be real. Where DFT's layers of a compound film's own elements, or of Al or Zn, gather into islands, atoms also pass straight between those and the solids, which can speed etching as well as growth, though a step's values are a lone adatom's. Other atoms first have to leave theirs.", "simulation": "Our own mean-field rate equations, with 15 sites a nm² and nothing fitted to measurements, ran from the clean face for up to 100 cycles. Residues can go on building up for thousands, so even a growth that isn't marked as still changing may later fall, or stop. By-products never return, one with a metal, Si or B but no C or H leaves no faster than its vapour pressure in that functional allows (where it isn't also a reactant, and the calculated solids and 100 Pa of O2 can make it up; RPBE's is often many powers of ten above the others', and can give false etching), and the face keeps its structure. In a cycle, residues stay on top and block the face, and a solid that their chemical potentials favour is only noted. The precursor was also run by itself, on the steps that all its cycles on this face share, and once more with its metal's carbides, nitrides, oxides and phosphides free to grow and one atomic layer of the film within reach. Any carbon of its own can also become graphite, with no barrier, in a third such run, and in no other. In those three its own O, and its N except on a nitride, are crowded as its other fragments are. No other solid has a surface of its own, so the model can miss the growth of an oxide that ends a real window. The cycles ended sooner only where they repeated exactly, or were very slow to integrate. Any others are marked as still changing if their deposit varied by over 5% plus 0.005 atoms a nm² in the last 30, unless they swing. A swing's mean can depend on the time steps. The metal and each calculated compound of the film's two elements can grow, with no barrier to nucleation or to mixing, though a bare metal atom reaches a compound only through its pure solid, and one atomic layer of the earlier film can react in each cycle, or in the whole of a reactant's run by itself. Many windows rest on that depth. Bare foreign adatoms that are under 1e-20 a site name no solid, unless the face also holds islands of them, or bare carbon chains.", "crowding": "A fragment's binding weakens as in DFT's layers of it, or of one with the same two or more atoms other than H, and steeply beyond the densest, which a small cell can make too sharp for a large ligand. Any other, and NH3, is raised by the layer's spreading pressure times its van der Waals footprint, and if it's volatile by at most its binding. Any attraction in DFT's layers is left out, unless single atoms gather into islands. A gas with a calculated vapour pressure counts as volatile above 1e-4 Pa, a sharp switch that can itself start or stop the growth. Only this cycle's own layers lend their curves, so another cycle on this face may crowd the same fragment differently. A molecule that may lie on top of the layer takes almost no room, so one that evaporates slowly can pile up past a layer. A metal complex's saddle is raised as its reactants are, and any other by the mean of its two sides. There are no hydrogen bonds between unlike species, so NH3 and H2O are hindered too much. In 5678 of our rev-vdW-DF2 calculations of a fragment or a saddle in a layer of another, made after this rule was chosen, the mean rise was 0.52 eV, and 0.80 eV by this rule, whose mean error was 0.50 eV (77% of the rises' mean size). 40% of those layers were of O, CO, Cl or F, and 75% on pure metals. A full layer can jam, since a step's products need their whole size in it, which can give a false lack of growth. Growth can be very sensitive to those sizes: making one residue 7% smaller cut one cycle's a hundredfold, and giving fragments that differ only in H their own sizes, in place of one, moved some onsets by over 200 K, in several functionals alike. The model also assumes that H crowds only H, that bare metal atoms crowd only each other, that a co-reactant's own O, N, halogen, Si, B, Al or Zn species crowd only each other (but for O beside a halide or oxide precursor), and that all the rest crowd each other. In DFT's layers those groups do crowd each other. The assumption stands in for a real layer's defects and for reactions on top of it, so the groups' amounts can add up to more than a real face holds. One further run has a single group. Where a layer was calculated in two cells, and its lone fragment binds more strongly in the wider one than in the narrower, that gain is left out, as is any smaller repulsion."}, "checks_against_measurements": ["This model missed our pass mark against published processes (70% of each outcome right, and temperatures within 50 K, better than guessing their median and 75% in order). So did an earlier version, whose cases guided its changes. It ran at its own doses, on flat faces, and is fitted to no case, but wasn't built blind to any. Growth counted, self-limited or not, at any temperature that the paper tried, unless one foreign solid stayed favoured. The figures are rev-vdW-DF2's. Its new cases are too few for a pass. Of 6 processes that grew the metal, it grew it in 3, but all of those are just old cases with one more dose. In 6 that grew an oxide or a nitride, it grew no metal, but nothing else either. For 7 precursors, its temperatures of decomposition were a mean 219 K from the published ones (42% of the absolute temperature; +162 K with its sign), or 120 K (23%; +40 K) if their carbon can become graphite, against 85 K for guessing their median. Many of the published ones are only upper bounds, and one is disputed. On the old cases, which are no test of the changes, it grew the metal in 19 of the 24 that did (RPBE in 4, and rev-vdW-DF2 in 2 if every adsorbate crowds every other), and wrongly in 3 of the 11 that didn't. It was off by 78 K (16%; +58 K) in 18 lowest reported temperatures of growth, against 47 K for guessing, and by 267 K (50%; +255 K) in 8 of decomposition, or 126 K (24%; +37 K) with graphite, against 86 K. Temperatures outside 50 to 650 °C count as those ends, and without graphite 9 of the 15 precursors didn't decompose below 650 °C. Most of the processes that grew the metal burn the ligands of Ru, Rh or Ir, and none confirms the model's growth from a chloride, or of a silicide or an aluminide.", "Against the tabulated enthalpies of 26 whole reactions of 12 precursors (halides, carbonyls and RuO₄), for each molecule of precursor, the mean absolute error was 1.57 eV (47% of the mean size) in rev-vdW-DF2, 1.59 (47%) in r²SCAN+rVV10, 1.94 (57%) in optB88-vdW and 1.76 (52%) in RPBE. Every one was too far uphill in every method, so the methods' spread doesn't show this error. VASP repeated three of them in all but RPBE, and was a further 0.05 to 0.36 eV uphill (2% to 13% of the error). In rev-vdW-DF2, 93 differences between them of over 0.3 eV (5.1 on average) were 15% off, and 95% had the right sign. So rev-vdW-DF2 missed our pass mark (0.5 eV and 15%). For 3 that burn two precursors' ligands, the mean absolute error was 5.53 eV (8.9% of the mean size) in rev-vdW-DF2, 4.46 (7.1%) in r²SCAN+rVV10, 5.67 (9.1%) in optB88-vdW and 4.88 (7.8%) in RPBE. So rev-vdW-DF2 missed our pass mark (the same).", "Against 15 barriers of small molecules on Ru, Rh, Ir and NiAl, derived from measurements (three are those of functionals that match molecular beams, one of them RPBE), the mean absolute error was 0.41 eV (46% of the mean size) in rev-vdW-DF2, 0.50 (55%) in r²SCAN+rVV10, 0.35 (39%) in optB88-vdW and 0.16 (18%) in RPBE. On average rev-vdW-DF2 put the 7 from the gas 0.56 eV (77%) too low, the 5 splittings on the surface 0.29 eV (31%) too low and the 3 recombinations 0.28 eV (22%) too high. In rev-vdW-DF2, 29 differences between them of over 0.2 eV (0.87 on average) were 58% off, and 86% had the right sign. So rev-vdW-DF2 missed our pass mark (0.2 eV and 25%, with differences under 50% off and 85% right in sign). RPBE met it. Trends between faces are barely tested. No measured case had a halogen, a precursor or a large ligand, or was on Mo or a silicide.", "Against 9 binding energies of H, O and small molecules on Ru, Rh and Ir, derived from measurements, the mean absolute error was 0.33 eV (29% of the mean size) in rev-vdW-DF2, 0.49 (43%) in r²SCAN+rVV10, 0.33 (29%) in optB88-vdW and 0.29 (25%) in RPBE. In rev-vdW-DF2, all of them were too strong. RPBE's error is mostly that of NH₃ and two alkanes, which it binds too weakly or not at all. In rev-vdW-DF2, 7 differences between them of over 0.2 eV (0.61 on average) were 25% off, and 100% had the right sign. So rev-vdW-DF2 missed our pass mark (0.2 eV and 25%, with differences under 50% off and 85% right in sign). Trends between faces are barely tested. No measured case had a halogen, a precursor or a large ligand, or was on Mo or a compound."], "this_network": {"fragments": 75, "steps": {"with a saddle": 102, "with no saddle on their lowest proposed path": 2, "with an estimated top": 2}, "layers": 15}, "how_steps_are_given": "Each functional's list is the reaction energy and the barrier (electronic, in eV), and log10 of the rate constant per second at 200, 300 and 400 °C. All are for the bare face, and count from reactants that lie apart, so crowding changes them. A rate is the constant times each reactant's coverage, and a landing's is for one site at its dose's pressure. The bonds and the prefactor are rev-vdW-DF2's, and the prefactor goes with the electronic barrier at 300 °C. The lists of fastest steps rank only scissions, chosen transfers and desorption, and not additions or most other reverse steps, which may be faster.", "cycle": {"simulation": "rev-vdW-DF2's at 400 °C", "outcome": "no growth of IrAl, with solid C favoured", "route": "A closed route for one unit of film, which doesn't run at any useful rate. It's pieced together from the commonest steps in any of that simulation's cycles, with a preference for taking up a co-reactant and for ordinary by-products.", "net": {"reaction": "IrCp(CO)2(g) + 2 Al(C2H5)3(g) → IrAl(s) + AlCp(g) + 3 C2H4(g) + 3 C2H6(g) + 2 CO(g)", "electronic energy, and free energy at 200, 300 and 400 °C with each gas at 1 bar, in eV": {"rev-vdW-DF2": [0.43, -3.48, -4.24, -4.97], "r²SCAN+rVV10": [0.72, -3.19, -3.95, -4.68], "optB88-vdW": [0.52, -3.4, -4.15, -4.88], "RPBE": [-0.05, -3.96, -4.72, -5.45]}, "agreement": "The functionals agree on the sign at 300 °C, where they differ by up to 0.77 eV, or 18% of its mean size.", "by_other_methods": {"about": "Enthalpy at 298 K, partly from measurement. The gases and the solid's free atoms are in each method, in Gaussians, with rev-vdW-DF2's vibrations. The atoms condense by their elements' measured enthalpies of sublimation (CRC Handbook, 2000), and a compound forms from its elements in rev-vdW-DF2. It has no spin–orbit coupling, whose lowering of a heavy atom would put deposition further downhill. No rate or simulation uses it. Against the tabulated enthalpies of 12 reductions of gaseous halides and oxides by H₂, the mean absolute error was 0.46 eV (20% of the mean size) in ωB97M-V, 0.55 (23%) in ωB97M(2) and 0.35 (15%) in CCSD(T). So ωB97M-V missed our pass mark (0.5 eV and 15%). On the 26 reactions by which the slabs' methods were checked, the mean absolute error was 0.72 eV (21% of the mean size) in ωB97M-V, 0.85 (25%) in ωB97M(2) and 0.32 (9.4%) in CCSD(T). On the 3 that burn ligands, the mean absolute error was 1.68 eV (2.7% of the mean size) in ωB97M-V, 1.68 (2.7%) in ωB97M(2) and 0.32 (2.1%) in CCSD(T) (on the 1 that gave a value). No scored case had Rh or Ir.", "enthalpy_at_25_°C_eV": {"CCSD(T)": 0.1, "ωB97M-V": 0.04, "ωB97M(2)": 0.8}}}, "doses": [{"dose": "IrCp(CO)2", "sum": "IrCp(CO)2(g) + 2 Al* → IrAl(s) + Al(Cp)* + 2 CO(g)", "steps": [{"step": "IrCp(CO)2(g) → IrCp(CO)2*", "rev-vdW-DF2": [-2.86, 0.0, 3.7, 3.6, 3.6], "r²SCAN+rVV10": [-3.29, 0.0, 3.7, 3.6, 3.6], "optB88-vdW": [-2.76, 0.0, 3.7, 3.6, 3.6], "RPBE": [-1.23, 0.0, 3.7, 3.6, 3.6]}, {"step": "IrCp(CO)2* → Ir(CO)2* + (Cp)*", "note": "Its top is the highest of several saddles.", "rev-vdW-DF2": [-0.11, 0.52, 8.4, 9.2, 9.8], "r²SCAN+rVV10": [-0.05, 0.61, 7.5, 8.5, 9.2], "optB88-vdW": [-0.17, 0.45, 9.1, 9.8, 10.4], "RPBE": [-0.08, 0.89, 4.4, 6.0, 7.1], "bonds_at_the_saddle": "Ir–C 2.75 Å", "log10_prefactor": 13.8}, {"step": "Al* + (Cp)* → Al(Cp)*", "rev-vdW-DF2": [-0.46, 0.7, 5.8, 7.1, 8.0], "r²SCAN+rVV10": [-0.56, 0.77, 5.1, 6.5, 7.5], "optB88-vdW": [-0.6, 0.61, 6.8, 7.9, 8.7], "RPBE": [-1.13, 0.61, 6.9, 8.0, 8.7], "bonds_at_the_saddle": "Al–C 3.20 Å", "log10_prefactor": 13.3}, {"step": "Ir(CO)2* → Ir(CO)* + CO*", "rev-vdW-DF2": [0.03, 0.57, 6.6, 7.6, 8.3], "r²SCAN+rVV10": [0.0, 0.54, 6.9, 7.8, 8.5], "optB88-vdW": [0.04, 0.63, 5.9, 7.1, 7.8], "RPBE": [0.02, 0.74, 4.8, 6.1, 7.0], "bonds_at_the_saddle": "Ir–C 2.59 Å", "log10_prefactor": 12.6}, {"step": "Ir(CO)* → Ir* + CO*", "rev-vdW-DF2": [0.16, 0.66, 5.6, 6.8, 7.7], "r²SCAN+rVV10": [0.14, 0.62, 6.0, 7.2, 8.0], "optB88-vdW": [0.18, 0.73, 4.9, 6.2, 7.2], "RPBE": [0.21, 0.85, 3.6, 5.1, 6.2], "bonds_at_the_saddle": "Ir–C 2.38 Å", "log10_prefactor": 12.6}, {"step": "CO* → CO(g)", "times": "2", "rev-vdW-DF2": [2.19, 2.19, -6.7, -2.8, -0.1], "r²SCAN+rVV10": [2.42, 2.42, -9.0, -4.7, -1.7], "optB88-vdW": [2.11, 2.11, -5.8, -2.0, 0.6], "RPBE": [1.85, 1.85, -3.1, 0.2, 2.5], "log10_prefactor": 16.5}, {"step": "Ir* → Ir(s)", "reaction_energy_eV": {"rev-vdW-DF2": -1.71, "r²SCAN+rVV10": -1.82, "optB88-vdW": -1.55, "RPBE": -1.53}}, {"step": "Ir(s) + Al* → IrAl(s)", "reaction_energy_eV": {"rev-vdW-DF2": -0.97, "r²SCAN+rVV10": -1.13, "optB88-vdW": -0.99, "RPBE": -1.17}}]}, {"dose": "Al(C2H5)3", "sum": "2 Al(C2H5)3(g) + Al(Cp)* → AlCp(g) + 2 Al* + 3 C2H4(g) + 3 C2H6(g)", "steps": [{"step": "Al(C2H5)3(g) → Al(C2H5)3*", "times": "2", "rev-vdW-DF2": [-2.06, 0.0, 4.9, 4.8, 4.8], "r²SCAN+rVV10": [-2.34, 0.0, 4.9, 4.8, 4.8], "optB88-vdW": [-2.05, 0.0, 4.9, 4.8, 4.8], "RPBE": [-0.58, 0.0, 4.5, 3.6, 3.0]}, {"step": "Al(C2H5)3* → Al(C2H5)2* + C2H5*, with no saddle by assumption", "times": "2", "note": "Many starts of Al(C2H5)3* fell apart as they relaxed on the learned potential PET-MAD, so the simulation lets it split and rejoin with no saddle, beside any path that has one. DFT didn't test that.", "reaction_energy_eV": {"rev-vdW-DF2": -0.47, "r²SCAN+rVV10": -0.59, "optB88-vdW": -0.36, "RPBE": -0.49}}, {"step": "Al(Cp)* → AlCp(g)", "rev-vdW-DF2": [3.34, 3.34, -18.3, -12.3, -8.1], "r²SCAN+rVV10": [3.92, 3.92, -24.4, -17.3, -12.4], "optB88-vdW": [3.28, 3.28, -17.6, -11.7, -7.6], "RPBE": [2.67, 2.67, -11.0, -6.3, -3.0], "log10_prefactor": 17.2}, {"step": "Al(C2H5)2* → Al(C2H5)* + C2H5*", "times": "2", "rev-vdW-DF2": [-0.37, 0.36, 9.4, 10.0, 10.5], "r²SCAN+rVV10": [-0.32, 0.45, 8.4, 9.2, 9.8], "optB88-vdW": [-0.38, 0.34, 9.5, 10.2, 10.6], "RPBE": [-0.53, 0.3, 10.0, 10.5, 10.9], "bonds_at_the_saddle": "Al–C 2.81 Å", "log10_prefactor": 13.1}, {"step": "Al(C2H5)* → Al* + C2H5*", "times": "2", "rev-vdW-DF2": [0.7, 1.51, -3.5, -0.8, 1.2], "r²SCAN+rVV10": [0.79, 1.75, -6.0, -2.8, -0.6], "optB88-vdW": [0.75, 1.55, -3.9, -1.1, 0.9], "RPBE": [1.09, 1.94, -8.0, -4.5, -2.0], "bonds_at_the_saddle": "Al–C 2.69 Å", "log10_prefactor": 12.6}, {"step": "C2H5* → C2H4* + H*", "times": "3", "rev-vdW-DF2": [-0.64, 0.55, 7.5, 8.3, 8.9], "r²SCAN+rVV10": [-0.8, 0.49, 8.2, 8.9, 9.4], "optB88-vdW": [-0.52, 0.68, 6.1, 7.2, 7.9], "RPBE": [-0.49, 0.7, 6.0, 7.0, 7.8], "bonds_at_the_saddle": "C–H 1.55 Å", "log10_prefactor": 13.2}, {"step": "C2H5* + H* → C2H6*", "times": "3", "rev-vdW-DF2": [0.08, 0.67, 5.1, 6.4, 7.3], "r²SCAN+rVV10": [0.16, 0.65, 5.3, 6.6, 7.5], "optB88-vdW": [-0.01, 0.7, 4.8, 6.1, 7.1], "RPBE": [-0.25, 0.63, 5.5, 6.8, 7.6], "bonds_at_the_saddle": "C–H 1.52 Å", "log10_prefactor": 12.3}, {"step": "C2H4* → C2H4(g)", "times": "3", "rev-vdW-DF2": [1.34, 1.34, 3.1, 5.4, 7.0], "r²SCAN+rVV10": [1.57, 1.57, 0.6, 3.3, 5.2], "optB88-vdW": [1.24, 1.24, 4.1, 6.3, 7.7], "RPBE": [0.69, 0.69, 10.0, 11.1, 11.9], "log10_prefactor": 17.2}, {"step": "C2H6* → C2H6(g)", "times": "3", "rev-vdW-DF2": [0.22, 0.22, 11.8, 12.1, 12.2], "r²SCAN+rVV10": [0.26, 0.26, 11.4, 11.7, 11.9], "optB88-vdW": [0.28, 0.28, 11.3, 11.6, 11.8], "RPBE": [-0.12, 0.0, 13.0, 13.1, 13.1], "log10_prefactor": 14.1}]}]}, "competing_reactions": {"fastest_steps_of_each_reactant_and_ligand": {"IrCp(CO)2*": [{"step": "IrCp(CO)2* → IrCp(CO)* + CO*", "rev-vdW-DF2": [-0.61, 0.27, 9.9, 10.4, 10.8], "r²SCAN+rVV10": [-0.66, 0.23, 10.3, 10.7, 11.0], "optB88-vdW": [-0.64, 0.23, 10.3, 10.7, 11.0], "RPBE": [-0.72, 0.19, 10.7, 11.1, 11.4], "bonds_at_the_saddle": "Ir–C 3.10 Å", "log10_prefactor": 12.7}, {"step": "IrCp(CO)2* → Ir(CO)2* + (Cp)*", "values": "as above"}, {"step": "IrCp(CO)2* → Ir(cyclo[CCHCHCHCH])(CO)2* + H*", "rev-vdW-DF2": [-0.27, 0.68, 6.7, 7.7, 8.4], "r²SCAN+rVV10": [-0.24, 0.62, 7.3, 8.2, 8.9], "optB88-vdW": [-0.22, 0.8, 5.5, 6.7, 7.6], "RPBE": [-0.03, 0.9, 4.3, 5.7, 6.8], "bonds_at_the_saddle": "C–H 1.33 Å", "log10_prefactor": 13.7}, {"step": "IrCp(CO)2* → IrCp(CO)2(g)", "rev-vdW-DF2": [2.86, 2.86, -11.2, -6.0, -2.4], "r²SCAN+rVV10": [3.29, 3.29, -15.7, -9.7, -5.5], "optB88-vdW": [2.76, 2.76, -10.0, -5.0, -1.6], "RPBE": [1.23, 1.23, 6.2, 8.4, 9.9], "log10_prefactor": 19.2}], "Al(C2H5)3*": [{"step": "Al(C2H5)3* → Al(C2H5)2* + C2H5*", "note": "Its lowest proposed path had no saddle. Any further barrier is the height of a pose on that path over the lowest one.", "rev-vdW-DF2": [-0.47, 0.0, 12.5, 12.5, 12.5], "r²SCAN+rVV10": [-0.59, 0.0, 12.3, 12.3, 12.3], "optB88-vdW": [-0.36, 0.0, 12.8, 12.7, 12.6], "RPBE": [-0.49, 0.0, 12.8, 12.7, 12.6], "log10_prefactor": 12.5}, {"step": "Al(C2H5)3* → Al(C2H5)3(g)", "rev-vdW-DF2": [2.06, 2.06, -2.4, 1.3, 3.8], "r²SCAN+rVV10": [2.34, 2.34, -5.4, -1.2, 1.7], "optB88-vdW": [2.05, 2.05, -2.2, 1.4, 3.9], "RPBE": [0.58, 0.58, 13.0, 13.1, 13.1], "log10_prefactor": 19.4}], "(Cp)*": [{"step": "(Cp)* → cyclo[CCHCHCHCH]* + H*", "rev-vdW-DF2": [0.39, 0.91, 4.9, 6.4, 7.4], "r²SCAN+rVV10": [0.38, 0.91, 4.8, 6.4, 7.4], "optB88-vdW": [0.37, 0.92, 4.7, 6.3, 7.3], "RPBE": [0.34, 0.85, 5.5, 6.9, 7.9], "bonds_at_the_saddle": "C–H 1.57 Å", "log10_prefactor": 14.4}], "CO*": [{"step": "CO* → CO(g)", "values": "as above"}, {"step": "CO* → C* + O*", "rev-vdW-DF2": [1.5, 2.81, -17.1, -12.0, -8.4], "r²SCAN+rVV10": [1.54, 3.0, -19.1, -13.7, -9.8], "optB88-vdW": [1.4, 2.82, -17.2, -12.1, -8.5], "RPBE": [2.09, 3.19, -21.1, -15.4, -11.3], "bonds_at_the_saddle": "C–O 1.79 Å", "log10_prefactor": 12.7}], "C2H5*": [{"step": "C2H5* → CH3CH* + H*", "rev-vdW-DF2": [-0.12, 0.46, 9.0, 9.6, 10.1], "r²SCAN+rVV10": [-0.23, 0.4, 9.7, 10.2, 10.6], "optB88-vdW": [0.0, 0.59, 7.7, 8.5, 9.2], "RPBE": [0.0, 0.54, 8.1, 8.9, 9.5], "bonds_at_the_saddle": "C–H 1.56 Å", "log10_prefactor": 13.7}, {"step": "C2H5* → C2H4* + H*", "values": "as above"}, {"step": "C2H5* → CH2* + CH3*", "rev-vdW-DF2": [0.37, 1.54, -3.4, -0.6, 1.3], "r²SCAN+rVV10": [0.29, 1.51, -3.0, -0.3, 1.6], "optB88-vdW": [0.46, 1.66, -4.6, -1.6, 0.5], "RPBE": [0.48, 1.7, -5.1, -2.0, 0.1], "bonds_at_the_saddle": "C–C 1.93 Å", "log10_prefactor": 13.0}]}, "the_precursor_alone": {"about": "One dose and purge of the precursor on the clean face at 400 °C, in rev-vdW-DF2's simulation.", "gases_given_off_less_taken_up_per_nm2": {"CO(g)": 7.9, "H2(g)": 5.1, "IrCp(CO)2(g)": -3.9}, "left_on_each_nm2": {"CCHCHCC*": 2.3, "CCHCHCHC*": 1.6, "Ir*": 0.065}, "one_of_its_routes": "IrCp(CO)2(g) → Ir(s) + CCHCHCHC* + 2 CO(g) + H2(g)", "steps": [{"step": "IrCp(CO)2(g) → IrCp(CO)2*", "values": "as above"}, {"step": "IrCp(CO)2* → IrCp(CO)* + CO*", "values": "as above"}, {"step": "IrCp(CO)* → Ir(Cp)* + CO*", "rev-vdW-DF2": [-0.34, 0.12, 11.3, 11.5, 11.7], "r²SCAN+rVV10": [-0.4, 0.07, 11.7, 11.9, 12.0], "optB88-vdW": [-0.34, 0.12, 11.2, 11.5, 11.6], "RPBE": [-0.52, 0.08, 11.7, 11.9, 12.0], "bonds_at_the_saddle": "Ir–C 2.65 Å", "log10_prefactor": 12.5}, {"step": "Ir(Cp)* → Ir(cyclo[CCHCHCHCH])* + H*", "rev-vdW-DF2": [0.19, 1.12, 1.3, 3.1, 4.4], "r²SCAN+rVV10": [0.12, 1.07, 1.8, 3.6, 4.8], "optB88-vdW": [0.33, 1.28, -0.4, 1.7, 3.2], "RPBE": [0.43, 1.35, -1.2, 1.1, 2.7], "bonds_at_the_saddle": "C–H 1.41 Å", "log10_prefactor": 13.0}, {"step": "Ir(cyclo[CCHCHCHCH])* → Ir* + cyclo[CCHCHCHCH]*", "rev-vdW-DF2": [1.21, 1.31, -0.3, 2.1, 3.8], "r²SCAN+rVV10": [1.41, 1.52, -2.5, 0.3, 2.2], "optB88-vdW": [1.07, 1.19, 1.0, 3.2, 4.7], "RPBE": [1.3, 1.43, -1.5, 1.1, 2.9], "bonds_at_the_saddle": "Ir–C 2.63 Å", "log10_prefactor": 13.7}, {"step": "cyclo[CCHCHCHCH]* → cyclo[CCCHCHCH]* + H*", "rev-vdW-DF2": [-0.34, 0.47, 9.2, 9.9, 10.4], "r²SCAN+rVV10": [-0.44, 0.41, 9.9, 10.5, 10.9], "optB88-vdW": [-0.32, 0.5, 8.9, 9.7, 10.2], "RPBE": [-0.32, 0.5, 9.0, 9.7, 10.2], "bonds_at_the_saddle": "C–H 1.43 Å", "log10_prefactor": 14.1}, {"step": "cyclo[CCCHCHCH]* → CCHCHCHC*", "rev-vdW-DF2": [-0.34, 0.81, 4.7, 6.2, 7.2], "r²SCAN+rVV10": [-0.4, 0.86, 4.3, 5.8, 6.9], "optB88-vdW": [-0.27, 0.81, 4.8, 6.2, 7.2], "RPBE": [-0.35, 0.87, 4.1, 5.7, 6.8], "bonds_at_the_saddle": "C–C 2.25 Å", "log10_prefactor": 13.3}, {"step": "CO* → CO(g)", "times": "2", "values": "as above"}, {"step": "2 H* → H2*, with no saddle by assumption", "note": "Many starts of H2* fell apart as they relaxed on the learned potential PET-MAD, so the simulation lets it split and rejoin with no saddle, beside any path that has one. DFT didn't test that.", "reaction_energy_eV": {"rev-vdW-DF2": 1.2, "r²SCAN+rVV10": 1.43, "optB88-vdW": 1.09, "RPBE": 1.04}}, {"step": "H2* → H2(g)", "rev-vdW-DF2": [0.04, 0.04, 11.7, 11.6, 11.5], "r²SCAN+rVV10": [0.04, 0.04, 11.7, 11.6, 11.5], "optB88-vdW": [0.06, 0.06, 11.5, 11.5, 11.4], "RPBE": [-0.01, 0.0, 12.2, 12.0, 11.9], "log10_prefactor": 11.9}, {"step": "Ir* → Ir(s)", "values": "as above"}]}, "by_thermodynamics": {"about": "Each reactant's most favourable overall reaction by itself or with the film, whatever its rate, among the calculated solids and this network's gases, by rev-vdW-DF2's free energy at 300 °C.", "IrCp(CO)2": {"reaction": "4/3 IrAl(s) + IrCp(CO)2(g) → 2/3 Al2O3(s) + 7/3 Ir(s) + 23/4 C(s) + 5/4 CH4(g)", "electronic energy, and free energy at 200, 300 and 400 °C with each gas at 1 bar, in eV": {"rev-vdW-DF2": [-8.05, -7.51, -7.39, -7.27], "r²SCAN+rVV10": [-8.5, -7.96, -7.85, -7.73], "optB88-vdW": [-8.4, -7.86, -7.74, -7.62], "RPBE": [-5.38, -4.83, -4.72, -4.6]}, "agreement": "The functionals agree on the sign at 300 °C, where they differ by up to 3.13 eV, or 45% of its mean size."}, "Al(C2H5)3": {"reaction": "1/2 IrAl(s) + Al(C2H5)3(g) → 1/2 IrAl3(s) + 9/4 C(s) + 15/4 CH4(g)", "electronic energy, and free energy at 200, 300 and 400 °C with each gas at 1 bar, in eV": {"rev-vdW-DF2": [-2.57, -4.08, -4.36, -4.63], "r²SCAN+rVV10": [-2.7, -4.21, -4.49, -4.76], "optB88-vdW": [-2.45, -3.96, -4.24, -4.51], "RPBE": [-2.46, -3.97, -4.25, -4.52]}, "agreement": "The functionals agree on the sign at 300 °C, where they differ by up to 0.25 eV, or 6% of its mean size."}}, "decomposition_in_the_gas": {"method": "Single points in Gaussian bases in our DFT code, on PBE0-D3(BJ) structures, for the single steps that a search with the learned potential OrbMol-v2 found likeliest. Saddles have transition-state theory's rates, and bonds that break without one a ceiling, from rejoining at every collision. The rates are for 10 Pa of the vapour in 100 Pa of N2, and are forward ones alone, so less is lost where the products rejoin. Surfaces, chains and routes of several steps aren't counted, and can be far faster. Against 5 measured rates of silanes' and aluminium alkyls' eliminations at high pressure, the rates were off by a mean factor of 18.1 in ωB97M-V, 19.8 in PBE0-D3(BJ) and 86.0 in r²SCAN-D4. As free-energy barriers, in ωB97M-V, 8 differences between them of over 0.2 eV (0.68 on average) were 29% off, and 100% had the right sign. So ωB97M-V missed our pass mark (tenfold, with differences under 50% off and 85% right in sign). No transition metal's rate was checked, nor the slowing at low pressure. These rates aren't in the simulation.", "IrCp(CO)2": {"fastest_at_400_°C": "IrCp(CO)2 → IrCp(CO) + CO", "doubts": ["Some of these results are doubtful; see the notes after them."], "log10 of a ceiling on the calculated channels' forward rate per second at 200, 300 and 400 °C": {"ωB97M-V": [-11.3, -6.1, -2.4], "PBE0-D3(BJ)": [-14.3, -8.5, -4.5], "r²SCAN-D4": [-14.4, -8.6, -4.6], "ωB97M(2)": [-14.0, -8.3, -4.4], "CCSD(T)": [-12.7, -7.2, -3.4]}, "notes_on_the_results": {"doubts": ["The fastest channel, IrCp(CO)2 → IrCp(CO) + CO, needs a change of spin, so its real rate may be lower by many powers of ten."]}}, "Al(C2H5)3": {"fastest_at_400_°C": "Al(C2H5)3 → AlH(C2H5)2 + C2H4", "log10 of the calculated channels' forward rate per second at 200, 300 and 400 °C": {"ωB97M-V": [-1.5, 1.0, 2.8], "PBE0-D3(BJ)": [-0.8, 1.6, 3.3], "r²SCAN-D4": [0.5, 2.6, 4.2], "ωB97M(2)": [-2.0, 0.6, 2.4], "CCSD(T)": [-1.8, 0.8, 2.6]}}}}, "simulated_growth": {"about": "Simulated every 25 °C. Growth is the metal's atoms a nm² in the last cycle, and counts from 0.15. It's unlimited, as in chemical vapour deposition, if it's over 30 or if a dose of the precursor by itself still deposits over a quarter as much after 200 to 1,900 s of it, on the shared steps, which lack any traps or routes that this cycle's add. That deposit may then still be changing, by tenfold or more. What one reactant deposits otherwise is named at about that share, and etching is a net loss of the metal. Such rates assume an endless supply of gas. Self-limited growth needn't be saturated, since the cycle may clear the residues that stop a reactant by itself. A window is where growth is self-limited, the metal's share of the deposit is within 9 at.% of the film's, the precursor doesn't go on depositing with its residues, and no foreign solid is named. One is named only if it's favoured at the end of every dose (in unlimited growth, of the precursor's), among the elements and the incomplete set of compounds, nearly all binary, that were calculated. The face also has to hold over one atom a nm² of each of its foreign elements, even if only in whole ligands, so a solid may be favoured within a window too. Of several, the one that gains most for each of its atoms is named, though another may be more stable. All four functionals put every checked deposition from a halide, a carbonyl or RuO4 too far uphill, by about half of its enthalpy's mean size, so a lack of growth, or etching, may be false even where they agree.", "doubt": "The precursor's carbon has no sink in the model's main runs, so any that stays shuts the face, and limits the growth by assumption. A lack of deposition by the precursor alone, or a window's upper end, is therefore no sign that it's stable. In the other limit, if its carbon can also become graphite with no barrier, which may be too easy, the precursor alone first goes on depositing at 475 °C in rev-vdW-DF2. Only bare C atoms and chains become graphite, so any other fragments can jam the face, and delay that by over 100 K.", "rev-vdW-DF2": {"outcomes": {"50 to 150 °C": "no growth of IrAl", "175 to 500 °C": "no growth of IrAl, with solid C favoured", "525 to 550 °C": "no growth of IrAl, with solid C favoured; the co-reactant by itself, from the clean face, goes on depositing its own metal", "575 to 650 °C": "the cycles deposit an excess of the co-reactant's metal, with solid C favoured; the co-reactant by itself, from the clean face, goes on depositing its own metal"}, "°C": [100, 150, 200, 250, 300, 350, 400], "Ir in a cycle": [0.014, 0, 0, 0, 0, 0, 0], "Al in a cycle": [0, 0, 0.026, 0, 0.0056, 0, 0], "Ir from the precursor alone, with no sink for its carbon": [0.0068, 0.026, 0, 0, 0, 0, 0], "Ir from the precursor alone, if its residues can form solids, and its carbon graphite, with no barrier": [0.0068, 0.026, 0, 0, 0, 0, 0], "still_changing_in_the_last_cycle": "350 and 525 to 575 °C", "C left in broken ligands by its first dose": [6.7, 7.5, 14, 20, 20, 20, 20], "at_400_°C_where_the_cycles_give_no_growth": {"left_on_each_nm2": {"Al(C2H5)*": 4.7, "CCHCHCC*": 3.7, "Al*": 1.3, "CCHCHCHC*": 0.21}}}, "r²SCAN+rVV10": {"outcomes": {"50 to 175 °C": "no growth of IrAl", "200 to 475 °C": "no growth of IrAl, with solid C favoured", "500 to 575 °C": "no growth of IrAl, with solid C favoured; the co-reactant by itself, from the clean face, goes on depositing its own metal", "600 to 650 °C": "the cycles deposit an excess of the co-reactant's metal, with solid C favoured; the co-reactant by itself, from the clean face, goes on depositing its own metal"}, "°C": [100, 150, 200, 250, 300, 350, 400], "Ir in a cycle": [0, 0, 0, 0, 0, 0, 0], "Al in a cycle": [0, 0, 0, 0.0058, 0, 0, 0], "Ir from the precursor alone, with no sink for its carbon": [0, 0, 0.028, 0, 0, 0, 0], "Ir from the precursor alone, if its residues can form solids, and its carbon graphite, with no barrier": [0, 0, 0.028, 0, 0, 0, 0], "still_changing_in_the_last_cycle": "125, 200 and 575 to 650 °C", "C left in broken ligands by its first dose": [4.0, 6.2, 10, 15, 20, 20, 20], "at_400_°C_where_the_cycles_give_no_growth": {"left_on_each_nm2": {"Al(C2H5)*": 4.7, "CCHCHCC*": 2.6, "Al*": 1.4, "CCHCHCHC*": 1.3}}}, "optB88-vdW": {"outcomes": {"50 to 150 °C": "no growth of IrAl", "175 to 650 °C": "no growth of IrAl, with solid C favoured"}, "°C": [100, 150, 200, 250, 300, 350, 400], "Ir in a cycle": [0, 0, 0, 0, 0, 0, 0], "Al in a cycle": [0, 0, 0.011, 0, 0, 0.013, 0], "Ir from the precursor alone, with no sink for its carbon": [0.009, 0.011, 0, 0, 0, 0, 0], "Ir from the precursor alone, if its residues can form solids, and its carbon graphite, with no barrier": [0.009, 0.011, 0, 0, 0, 0, 0], "still_changing_in_the_last_cycle": "125, 375 and 575 to 625 °C", "C left in broken ligands by its first dose": [3.5, 3.7, 16, 20, 20, 20, 20], "at_400_°C_where_the_cycles_give_no_growth": {"left_on_each_nm2": {"Al(C2H5)*": 4.7, "CCHCHCC*": 3.9, "Al*": 0.3, "CCHCHC*": 0.092}}}, "RPBE": {"outcomes": {"50 to 150 °C": "no growth of IrAl", "175 to 650 °C": "no growth of IrAl, with solid C favoured"}, "°C": [100, 150, 200, 250, 300, 350, 400], "Ir in a cycle": [0, 0, 0, 0, 0, 0, 0], "Al in a cycle": [0, 0, 0, 0, 0, 0, 0], "Ir from the precursor alone, with no sink for its carbon": [0, 0, 0.028, 0, 0, 0, 0], "Ir from the precursor alone, if its residues can form solids, and its carbon graphite, with no barrier": [0, 0, 0.028, 0, 0, 0, 0.068], "still_changing_in_the_last_cycle": "500 °C", "C left in broken ligands by its first dose": [0, 0.1, 1.2, 7.5, 12, 12, 12], "at_400_°C_where_the_cycles_give_no_growth": {"left_on_each_nm2": {"Al(C2H5)*": 4.7, "CCHCHCC*": 1.9, "CCHCHC*": 1.1, "Al*": 0.95}, "most_limiting_step": "CH2CH* → C2H2* + H*, in the dose and purge of Al(C2H5)3. Its barrier on the bare face is 0.58 eV. Made ten times faster both ways, it raises the growth a few cycles later from 8.8e-08 to 4.6e-07, the most of 6 tried that pile up no residue. Over the last 20 of 200 more cycles the mean growth is 3.1e-07 with that haste, and 6.2e-09 without."}}, "rev-vdW-DF2, if every adsorbate crowds every other": {"50 to 150 °C": "no growth of IrAl", "175 to 650 °C": "no growth of IrAl, with solid C favoured"}}, "one_simulated_cycle": {"about": "Cycle 100 of rev-vdW-DF2's simulation at 400 °C, on each nm². Only the largest amounts are given.", "doses": [{"dose": "IrCp(CO)2", "gases_given_off_less_taken_up": {}, "left_after_its_purge": {"Al(C2H5)*": 4.7, "CCHCHCC*": 3.7, "Al*": 1.3, "CCHCHCHC*": 0.21}, "change_in_solids": {}}, {"dose": "Al(C2H5)3", "gases_given_off_less_taken_up": {"C2H4(g)": 0.018, "H2(g)": 0.0071, "Al(C2H5)3(g)": -0.0065}, "left_after_its_purge": {"Al(C2H5)*": 4.7, "CCHCHCC*": 3.7, "Al*": 1.3, "CCHCHCHC*": 0.21}, "change_in_solids": {}}], "atoms_still_piling_up_in_each_cycle": {"Al": 0.0065}}, "simulated_window_up_to_400_°C": {"rev-vdW-DF2": "none", "r²SCAN+rVV10": "none", "optB88-vdW": "none", "RPBE": "none", "agreement": "No functional has one.", "rev-vdW-DF2, if every adsorbate crowds every other": "none"}}